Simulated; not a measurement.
{"formula": "Na3WN3", "space_group": "Cc", "property": "spin–orbit splittings at the band edges", "method": {"name": "r²SCAN with spin–orbit coupling", "program": "dft", "known_error": "In our tests on 11 semiconductors with no atom heavier than tellurium, r²SCAN's split-off energies were typically 5% under the measured ones (in Carrier and Wei, arXiv:cond-mat/0403409), while its gaps are usually too narrow, and its spin splittings have had only one test against measurement (Sakano et al., arXiv:1205.3005)."}, "notes": ["The bands, and so the gap, were made self-consistent with spin–orbit coupling, with no atom moved.", "The remaining notes are on the crystal's structure and ground state.", "The gap in r²SCAN is typically 20 to 30% too narrow, by our tests."], "values": {"r²SCAN_gap_without_the_coupling_eV": 2.18, "r²SCAN_gap_with_the_coupling_eV": 2.15, "valence_top_at": "Γ", "conduction_bottom_at": "Γ", "valence_spin_splitting_meV": 0, "valence_spin_splitting_coefficient_α_eV_Å": "under 0.05", "conduction_spin_splitting_meV": 0, "conduction_spin_splitting_coefficient_α_eV_Å": 0.05}, "structure": {"cell": {"a": 13.655, "b": 11.001, "c": 6.361, "beta": 117.06}, "sites": [["Na", "4a", 0, 0.0219, 0], ["Na", "4a", 0.0185, 0.4859, 0.4373], ["Na", "4a", 0.1322, 0.2894, 0.8983], ["Na", "4a", 0.2524, 0.0359, 0.9682], ["Na", "4a", 0.2607, 0.4822, 0.6758], ["Na", "4a", 0.3719, 0.2354, 0.3972], ["W", "4a", 0.1368, 0.2375, 0.3721], ["W", "4a", 0.3891, 0.2598, 0.9407], ["N", "4a", 0.1416, 0.392, 0.2753], ["N", "4a", 0.1748, 0.1337, 0.1984], ["N", "4a", 0.2423, 0.2225, 0.6985], ["N", "4a", 0.3806, 0.3892, 0.1085], ["N", "4a", 0.4372, 0.1301, 0.138], ["N", "4a", 0.4879, 0.3026, 0.8121]], "relaxed_in": "r²SCAN", "starting_structure": "a measured one from the Crystallography Open Database"}, "ground_state": {"method": "r²SCAN", "program": "dft", "energy_above_hull_meV_per_atom": 0, "magnetic_order": "none"}, "notes_on_the_results": {"notes": ["Without the coupling, neither edge is a threefold level that lies clear of the other bands, so no split-off energy is given.", "Spins at the valence edge: the band's two branches lie within 1 meV of each other. Near Γ they have no splitting that is linear in k, or one with a coefficient under 0.05 eV Å. The fit gives about 0.011, which is too small to be resolved here.", "Spins at the conduction edge: the band's two branches lie within 1 meV of each other. Near Γ they part by 2αk, with a linear coefficient α of 0.05 eV Å along [0 1 0], under 0.05 along [1 0 −3], and next to nothing at right angles to both. The spins circle round the point at right angles to k, in Rashba's pattern. Their component along any one axis makes up at most 75% of their squared length, with each direction of k weighted by its splitting squared. Rashba's pattern makes up 89% of the spins' squared length, with the same weights."]}, "run_times": {"this_property": ["r²SCAN+SOC single point with band energies (28 atoms, 24 k-points, with a search for the band edges over many further k-points): 4.6 min on 16 vCPUs (AMD EPYC)."]}}